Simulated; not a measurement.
{"formula": "Ti2CS", "space_group": "P6_3/mmc", "property": "sound speeds, the Debye temperature, and rough estimates of the thermal conductivity", "method": {"name": "Christoffel's equation for sound, starting from the crystal as relaxed in MS2", "program": "VASP 6.6.1", "run_in": "MS2", "by_quantity": ["Debye temperature, longitudinal speed of sound, transverse speed of sound: MS2, from the elastic constants"], "in_general": "The elastic constants, from strained cells in the ground state's own method, give the speeds and the Debye temperature. Cahill's model gives the conductivity of a glass, and Slack's formula a rough one for the crystal, with no scattering calculated and the anharmonicity guessed from Poisson's ratio. In our test on 51 measured crystals, with r²SCAN's elastic constants, Slack's was typically off by a factor of 2.6, either way. The ground state's own program gives the stresses. Our own scripts fit the elastic constants to them, and apply the published formulas."}, "structure": {"cell": {"a": 3.194, "c": 11.212}, "sites": [["Ti", "4f", "1/3", "2/3", 0.5988], ["C", "2a", 0, 0, 0], ["S", "2c", "1/3", "2/3", 0.25]], "relaxed_in": "MS2", "starting_structure": "a measured one from the Crystallography Open Database"}, "values": {"longitudinal_sound_speed_of_a_polycrystal_in_km/s": 9.06, "shear_sound_speed_of_a_polycrystal_in_km/s": 5.55, "Debye_mean_of_the_sound_speeds_in_km/s": 6.11, "highest_sound_speed_in_any_direction_in_km/s": 9.37, "lowest_sound_speed_in_any_direction_in_km/s": 5.2, "acoustic_impedance_of_a_polycrystal_in_MRayl": 42.5, "Debye_temperature_from_the_elastic_constants_in_K": 786, "least_lattice_thermal_conductivity_at_300_K_by_Cahill's_model_in_W/(m_K)": 1.48, "lattice_thermal_conductivity_at_300_K_by_Slack's_formula_in_W/(m_K)": null}, "notes_on_the_results": {"notes": ["Sound, from the elastic constants by VASP's MS2: in a polycrystal 9.06 km/s lengthwise and 5.55 in shear, from a bulk modulus of 192 GPa, a shear modulus of 144 GPa and a density of 4.69 g/cm³. Its acoustic impedance is 42.5 MRayl.", "The three waves' speeds in km/s are 8.71, 6.06 and 5.20 along a; 9.02, 6.06 and 6.06 along c. Over all directions they range from 5.20 to 9.37.", "Debye temperature: 786 K, from a mean speed of 6.11 km/s, which is over the single crystal's directions and weights the slowest waves most.", "Cahill's model gives 1.48 W/(m K) at 300 K for the conductivity that its lattice would have as a glass, which is roughly the least that it could have.", "In MS2 it is a metal, whose electrons carry and scatter heat, so Slack's estimate is left out."]}, "run_times": {"this_calculation": ["The learned potential PET-OMat, finite-difference Hessian to precondition DFT's relaxation, 4 runs (8 atoms): 10 to 11 s each on 4 vCPUs (AMD EPYC), summing to 43 s.", "VASP, MS2 relaxation in a fixed cell for the elastic constants, 2 runs (8 atoms, 2,646 k-points, 3 steps): 6.5 to 8.8 min each on 16 vCPUs (AMD EPYC).", "VASP, MS2 relaxation in a fixed cell for the elastic constants, 2 runs (8 atoms, 2,646 k-points, 3 steps): 19 to 44 min each on 32 vCPUs (AMD EPYC).", "Together these used 38 vCPU-hours."]}}